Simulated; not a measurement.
{"formula": "Ca2InIrO6", "space_group": "P2_1/c", "property": "dielectric response", "method": {"name": "PBEsol+U (U = 2.5 eV on Ir) perturbation theory, at 0 K, in its magnetic order and averaged over that order's domains", "program": "dft", "known_error": "In our tests of PBEsol on magnetic insulators, nearly all with a U, the electronic permittivity was typically 17% above the measured one (17 crystals, whose mean errors ran from 5 to 40%), and the static one typically 15% off, mostly too high, and at worst by about 43% (19, many measured at room temperature), but no tested crystal had a moment on a 4d or 5d metal."}, "notes": ["The indices and the reflectance, at normal incidence, hold well below the gap and above the vibrations, and the polarisability is by Clausius and Mossotti's relation. A single permittivity is a mean over directions, and the single index and the reflectance follow from the mean electronic permittivity. The principal indices are listed lowest first, and the birefringence is their spread.", "Tensors have x along a and y in the plane of a and b, and a Born tensor is that of the atom at its site's listed position, with a row for each direction of the field. An element's sites are numbered in the structure's order.", "The listed frequencies are harmonic, at Γ and transverse, with each degenerate set given once. Stability away from Γ wasn't calculated.", "The values leave out spin–orbit coupling.", "The remaining notes are on the crystal's structure and ground state.", "The magnetic orders were compared without spin–orbit coupling, which is strong on Ir, and can change which is lowest.", "r²SCAN can choose the wrong magnetic order, or give one to a crystal that really has none."], "caution": "Some of these results are doubtful; see the notes after them.", "structure": {"cell": {"a": 5.457, "b": 5.712, "c": 9.507, "beta": 124.29}, "sites": [["Ca", "4e", 0.2641, 0.0592, 0.7499], ["In", "2a", 0, 0, 0], ["Ir", "2d", 0.5, 0, 0.5], ["O", "4e", 0.1519, 0.0471, 0.2603], ["O", "4e", 0.2625, 0.6846, 0.0497], ["O", "4e", 0.3773, 0.2098, 0.0622]], "relaxed_in": "r²SCAN", "starting_structure": "a calculated one from the Alexandria database"}, "values": {"static_permittivity": 20.9, "electronic_permittivity": 8.27, "ionic_permittivity": 12.6, "refractive_index": 2.88, "principal_refractive_indices": [2.717, 2.913, 2.992], "birefringence": 0.275, "reflectance_below_the_gap": 0.234, "electronic_polarisability_Å3_per_formula_unit": 20.5, "static_permittivity_tensor": [[21.4, 0, -0.2], [0, 19.8, 0], [-0.2, 0, 21.3]], "electronic_permittivity_tensor": [[8.05, 0, -0.54], [0, 8.95, 0], [-0.54, 0, 7.81]], "born_charges_e": [{"site": "Ca", "mean": 2.45, "tensor": [[2.59, -0.3, -0.17], [-0.06, 2.46, 0.05], [0.05, 0.29, 2.31]]}, {"site": "In", "mean": 4.28, "tensor": [[4.27, -0.79, 0.71], [0.18, 4.53, -0.01], [-0.57, 0.43, 4.06]]}, {"site": "Ir", "mean": 5.08, "tensor": [[5.67, 0.34, -0.9], [0.79, 5.3, -0.23], [0.34, -0.31, 4.28]]}, {"site": "O1", "mean": -2.26, "tensor": [[-1.93, -0.17, -0.55], [-0.31, -1.48, 0.44], [-0.67, 0.3, -3.38]]}, {"site": "O2", "mean": -2.57, "tensor": [[-3.34, 1.15, 0.38], [1.27, -2.72, -0.26], [0.27, -0.09, -1.64]]}, {"site": "O3", "mean": -2.31, "tensor": [[-2.29, -0.8, 0.44], [-0.9, -3.18, 0.73], [0.47, 0.36, -1.46]]}], "infrared_active_frequencies_cm-1": [89, 97, 111, 136, 136, 157, 160, 176, 186, 195, 202, 203, 213, 226, 256, 269, 281, 285, 304, 355, 363, 382, 397, 418, 419, 433, 443, 551, 555, 572, 582, 606, 608], "permittivity_that_each_adds": [0.09, 0.79, 0.08, 0.47, 0.12, 0.04, 1.24, 0.4, 0.36, 1.91, 0.01, 1.1, 0.5, 0.28, 0.12, 0.32, 0.0, 0.2, 0.06, 0.78, 0.28, 0.05, 0.39, 0.02, 0.82, 0.01, 0.31, 0.24, 0.46, 0.41, 0.16, 0.09, 0.45], "other_optical_frequencies_cm-1": [144, 147, 151, 172, 185, 206, 221, 249, 253, 265, 289, 309, 355, 360, 402, 412, 419, 431, 533, 553, 580, 640, 691, 711], "highest_polar_longitudinal_frequency_cm-1": 682}, "ground_state": {"method": "r²SCAN", "program": "dft", "energy_above_hull_meV_per_atom": 36, "magnetic_order": "antiferromagnetic"}, "notes_on_the_results": {"notes": ["In r²SCAN the gap is under 0.3 eV, so the crystal was relaxed again in PBEsol+U, with a U of 2.5 eV on Ir. These results are for that crystal, and the structure that is given is the one from which it began. The new cell is 0.8% smaller, and its gap on the k-mesh is 0.33 eV.", "The k-mesh may be coarse for the vibrations. It wasn't refined further, since a small error in their forces would change the static permittivity by under 4%.", "The least direct gap is only 0.35 eV in PBEsol+U, whose gaps are usually too narrow, so the electronic permittivity and the figures that grow with it may be too large. In our tests r²SCAN's ε∞ was 7% above measurement in GaAs, but 29% in Cu₂O, whose band edge has d states.", "Of the 12.6 that the ions add to the mean permittivity, 1.91 comes from the vibration at 195 cm⁻¹ (kinetic energy 51% In, 23% O, 14% Ca and 12% Ir), 1.24 from that at 160 cm⁻¹ (54% Ca, 17% Ir, 15% O and 14% In) and 1.10 from that at 203 cm⁻¹ (40% In, 35% Ca, 14% O and 11% Ir). The lowest vibration that adds 0.1 or more is at 97 cm⁻¹ (47% Ir, 30% In and 21% O), and adds 0.79. The polar vibrations' mean frequency, weighted by what each adds and taken over inverse squares, is 197 cm⁻¹.", "The lowest optical vibration's kinetic energy is 48% Ir, 22% O, 16% In and 14% Ca, and the highest one's 100% O.", "With so narrow a gap the electronic permittivity can be far off.", "The structure's symmetry forbids piezoelectricity.", "A separate calculation in HSE06, on the structure that is given, gave a mean electronic permittivity of 5.14. HSE06 was usually the nearer to measurement in our tests on magnets, so this record's electronic permittivity and indices may be too high by more than its known error says. But with so narrow a gap HSE06's can be far off too.", "The remaining notes are on the crystal's structure and ground state.", "The ground state's band edges weren't searched for again with spin–orbit coupling, so its gap with that may be too wide.", "Without a U, the gap in r²SCAN of a compound with moments on an open d shell can be several times too narrow.", "By the formula's charges, its Ir has four 5d electrons, and in an octahedron spin–orbit coupling usually leaves such an ion with no moment (J = 0). So the real crystal may well have no moments on Ir, and no order of them. In our tests K₂OsBr₆ and Ba₂YIrO₆ kept their moments even with the coupling, though both are really non-magnetic (Warzanowski et al., doi:10.1103/PhysRevB.108.125120, 2023; and Hammerath et al., arXiv:1707.06027, 2017)."]}, "run_times": {"this_property": ["PBEsol+U single point, 8 runs (40 atoms, spin-polarised): from 11 s (3×3×3 k-mesh) to 95 s (128 k-points) on 16 vCPUs, summing to 5.0 min.", "PBEsol+U search for the lowest filling of the orbitals (40 atoms, 8 k-points, spin-polarised, light settings): 4.0 min on 4 vCPUs (Intel Xeon).", "PBEsol+U relaxation (40 atoms, 36 k-points, spin-polarised, 7 steps): 97 s on 16 vCPUs (Intel Xeon).", "PBEsol+U single point with band energies, 2 runs (40 atoms, 90 k-points, spin-polarised): 80 s (bands at 22 k-points) and 3.5 min (bands at 176 k-points) on 16 vCPUs (Intel Xeon).", "PBEsol+U DFPT Γ-point phonons, permittivity and Born charges with their ground state (40 atoms, 90 k-points, further k-points of its own for the field's response, spin-polarised): 45 min on 16 vCPUs (Intel Xeon).", "Together these used 15 vCPU-hours."]}}